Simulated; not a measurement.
{"formula": "V4Ir5Ga", "space_group": "P4/mmm", "property": "orbital make-up of the electronic states", "method": {"name": "r²SCAN, with Löwdin's projections of the states", "program": "our DFT code", "known_error": "In our tests on 61 crystals, our DFT code and VASP agreed within 0.05 eV on a centre and 1 point on a share nine times in ten, but another choice of orbitals often changes a share by 10 to 60% of itself, and typically moves a centre by 0.1 eV, or by 0.3 for an early metal's d and 0.7 for a metal's p."}, "notes": ["Our DFT code projects the states on free atoms' orbitals, made orthogonal by Löwdin's method, and our own script averages over energy, so counts and shares are approximate.", "A shell's centre is the mean energy of the middle 80% of its filled states, over all its element's atoms, and its marks are the means around their 10% and 90% points. Its count includes its share of the bonds, so a formally empty shell has one too.", "Energies are from the Fermi level, and states are counted down to −12 eV, or −17 for V 3d, Ga 4s and Ga 4p. A shell may have gaps between its marks, so its centre is a mean and needn't be a level. Weight in a distant band can pull a mark far out, and the centre too.", "Densities of states are of both spins, and are converged to about 5%, except beside narrow peaks and in dips. Those at the Fermi level are averaged over about 0.1 eV, so beside a steep edge they take in its tail.", "The rest of the states lies in shells that aren't named, such as most elements' outer s, or in no orbital, as between the atoms. Most metals' empty p shells aren't projected on, so their neighbours' counts and shares take in part of that weight.", "These states are calculated without spin–orbit coupling, which would split Ir 5d.", "The remaining notes are on the crystal's structure and ground state.", "r²SCAN can give a metal moments that are too large, or that the real one lacks, and can choose the wrong order."], "caution": "The crystal's structure or ground state is in some doubt; see the notes after the results.", "structure": {"cell": {"a": 2.78, "c": 17.817}, "sites": [["V", "2g", 0, 0, 0.1008], ["V", "2g", 0, 0, 0.3029], ["Ir", "1c", 0.5, 0.5, 0], ["Ir", "2h", 0.5, 0.5, 0.2008], ["Ir", "2h", 0.5, 0.5, 0.4005], ["Ga", "1b", 0, 0, 0.5]], "relaxed_in": "r²SCAN", "starting_structure": "a calculated one from the Alexandria database"}, "values": {"filled_shells": {"V 3d": {"electrons_per_atom": 3.8, "centre_eV": -2.31, "lower_mark_eV": -5.2, "upper_mark_eV": -0.4}, "Ir 5d": {"electrons_per_atom": 8.0, "centre_eV": -3.53, "lower_mark_eV": -5.7, "upper_mark_eV": -1.3}, "Ga 4s": {"electrons_per_atom": 1.0, "centre_eV": -8.23, "lower_mark_eV": -11.4, "upper_mark_eV": -3.0}, "Ga 4p": {"electrons_per_atom": 2.3, "centre_eV": -5.19, "lower_mark_eV": -9.5, "upper_mark_eV": -1.3}}, "states_at_the_fermi_level_per_eV_per_atom": 0.61, "mean_states_per_eV_per_atom_in_ranges_from_the_fermi_level": {"−1.5 to 0 eV": 0.84, "−0.3 to 0 eV": 0.69, "0 to 0.3 eV": 0.69, "0 to 1.5 eV": 0.93}, "shares_at_the_fermi_level_percent": {"V 3d": 64, "Ir 5d": 26, "Ga 4p": 1, "the rest": 8}, "states_at_the_fermi_level_per_eV_per_atom_of_its_element": {"V 3d": 0.98, "Ir 5d": 0.32, "Ga 4s": 0.02, "Ga 4p": 0.082}}, "ground_state": {"method": "r²SCAN", "program": "our DFT code", "energy_above_hull_meV_per_atom": 31, "magnetic_order": "antiferromagnetic"}, "notes_on_the_results": {"notes": ["Within 1.5 eV of the Fermi level the density of states, per eV and atom and averaged over about 0.1 eV, is highest (1.46) at the upper end of that range. Within 1.5 eV of the Fermi level it is lowest (0.61) at the Fermi level.", "The remaining notes are on the crystal's structure and ground state.", "In its magnetic order, a distortion shifts atoms by up to 0.02 Å, which is averaged out in the structure that is given."]}, "run_times": {"this_property": ["Our DFT code, r²SCAN single point with density of states (40 atoms, 135 k-points, 612-point k-mesh for the density of states, spin-polarised): 11 min on 16 vCPUs (AMD EPYC)."]}}